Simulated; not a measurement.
{"formula": "Na2TiOS2", "space_group": "P2_1/c", "property": "Seebeck coefficient against doping and temperature", "of": {"carriers": "electrons"}, "method": {"name": "Boltzmann equation at a constant relaxation time, on r²SCAN's bands with spin–orbit coupling", "program": "The DFT code and BoltzTraP2 26.3.1", "known_error": "In our only tests with gaps over 1 eV in r²SCAN, on three oxides and TiCoSb, whose gaps reach 2.2 eV, it fell short of all 14 measured coefficients, typically by a third. Our checks add no k-points between the lines that a note describes, so a value can occasionally be off by several times what they show, above all where many bands cross near an edge, as in a supercell."}, "notes": ["Each mass is that of one parabolic band with as many electrons and the same conductivity or Seebeck coefficient.", "The values without an axis are for grains of all orientations side by side. In so low a symmetry the axes are the conductivity's principal ones, which are found anew at each doping and temperature.", "While one sign of carrier conducts, the coefficient depends on how the relaxation time changes with energy, and not on its length. The second set of values has scattering in proportion to the density of states, which in doped crystals missed measurements by more, nearly always falling short, and sometimes had the wrong sign.", "Doping only moves the Fermi level in the static crystal's bands, which is crude at 10²¹ per cm³. Phonon drag and polarons are left out, and whether the crystal can be so doped or so heated isn't calculated.", "The remaining notes are on the crystal's structure and ground state.", "The gap in r²SCAN is typically 20 to 30% too narrow, by our tests."], "caution": "Some of these results are doubtful; see the notes after them.", "values": {"net_doping_per_cm3": [1e+18, 1e+19, 1e+20, 1e+21], "seebeck_coefficient_microvolt_per_K": {"300 K": [-768, -570, -372, -179], "600 K": [-824, -625, -427, -228], "900 K": [-845, -647, -448, -248]}, "seebeck_coefficient_with_scattering_by_density_of_states_microvolt_per_K": {"300 K": [-758, -560, -363, -178], "600 K": [-820, -622, -423, -225], "900 K": [-841, -642, -444, -244]}, "seebeck_coefficient_by_axis_microvolt_per_K": {"best conducting": {"300 K": [-786, -588, -390, -196], "600 K": [-834, -636, -437, -237], "900 K": [-850, -651, -453, -252]}, "second": {"300 K": [-746, -548, -350, -155], "600 K": [-811, -612, -414, -218], "900 K": [-843, -645, -446, -248]}, "third": {"300 K": [null, null, null, null], "600 K": [null, null, null, null], "900 K": [null, null, null, null]}}, "conductivity_over_relaxation_time_1e18_per_ohm_m_s": {"300 K": [0.0038, 0.038, 0.38, 3.5], "600 K": [0.003, 0.03, 0.3, 2.9], "900 K": [0.0025, 0.025, 0.25, 2.4]}, "conductivity_over_relaxation_time_by_axis_1e18_per_ohm_m_s": {"best conducting": {"300 K": [0.0068, 0.068, 0.68, 6.6], "600 K": [0.0061, 0.061, 0.61, 6.0], "900 K": [0.0052, 0.052, 0.52, 5.0]}, "second": {"300 K": [0.0024, 0.024, 0.24, 2.0], "600 K": [0.0016, 0.016, 0.16, 1.5], "900 K": [0.0013, 0.013, 0.13, 1.2]}, "third": {"300 K": [null, null, null, null], "600 K": [null, null, null, null], "900 K": [null, null, null, null]}}, "fermi_level_above_the_conduction_band_bottom_eV": {"300 K": [-0.18, -0.12, -0.06, 0.01], "600 K": [-0.4, -0.28, -0.16, -0.04], "900 K": [-0.64, -0.46, -0.28, -0.1]}, "conductivity_mass_in_electron_masses": {"300 K": [7.4, 7.4, 7.5, 8.1], "600 K": [9.3, 9.3, 9.4, 9.8], "900 K": [11, 11, 11, 12]}, "seebeck_mass_in_electron_masses": {"300 K": [8.4, 8.4, 8.4, 8.0], "600 K": [6.5, 6.5, 6.4, 6.1], "900 K": [5.1, 5.1, 5.1, 4.8]}, "highest_power_factor_over_relaxation_time_1e10_W_per_m_K2_s": {"300 K": 11, "600 K": 15, "900 K": 15}, "doping_at_that_power_factor_per_cm3": {"300 K": 1e+21, "600 K": 1e+21, "900 K": 1e+21}, "seebeck_coefficient_at_that_power_factor_microvolt_per_K": {"300 K": -179, "600 K": -228, "900 K": -248}, "gap_of_these_bands_eV": 2.83}, "structure": {"cell": {"a": 6.862, "b": 13.588, "c": 5.739, "beta": 113.26}, "sites": [["Na", "4e", 0.1041, 0.1384, 0.0448], ["Na", "4e", 0.2866, 0.5573, 0.1483], ["Ti", "4e", 0.4776, 0.1835, 0.6592], ["O", "4e", 0.4819, 0.7074, 0.1366], ["S", "4e", 0.1372, 0.1434, 0.5574], ["S", "4e", 0.3088, 0.5583, 0.6486]], "relaxed_in": "r²SCAN", "starting_structure": "a calculated one from the Materials Project"}, "ground_state": {"method": "r²SCAN", "program": "dft", "energy_above_hull_meV_per_atom": 0, "magnetic_order": "none"}, "notes_on_the_results": {"notes": ["The electrons are so heavy that they may hop rather than move in bands, which the calculation assumes.", "The bands have a gap of 2.83 eV, against a gap of 2.83 eV without spin–orbit coupling.", "The sums count the calculated bands' states within 1.2 eV of the band edges, with BoltzTraP2's limit on the Fermi function's argument (fd._FD_XMAX) set to 60. For the second set, our script finds the mean squared velocity at each energy in bins of 0.005 meV, on up to eight randomly shifted k-meshes.", "BoltzTraP2 interpolated the bands from 450 k-points that symmetry leaves distinct, and misses further points near the edges by about 3 meV. The crystal's lattice planes lie up to 13.6 Å apart, so each k-point near a band edge was put on a line of 16 across the zone, at right angles to those planes. As a check, the sums were repeated with lines of half as many, and with a Fourier series that is smoother from one line to the next, each time with other random shifts. That changes the given tables of Seebeck coefficients and conductivities by 3% or less, with a coefficient's size taken as at least 86 μV/K and at most 500. Any that it changes by over 5%, or doesn't give, is null, as is an axis's coefficient wherever its conductivity is. So is any mass or power factor that rests on one, or itself changes by over 10%, or whose best doping isn't settled.", "The highest power factor is sought among the dopings of 10¹⁷ to 10²¹ per cm³ that give the coefficient the carriers' own sign, and leave the Fermi level within 0.5 eV of the gap. At 300, 600 and 900 K it is still rising at one of those limits."]}, "run_times": {"this_property": ["r²SCAN+SOC single point with band energies, 2 runs (24 atoms, 24 k-points): 35 s (bands at 72 k-points) and 58 s (bands at 33 k-points) on 16 vCPUs.", "r²SCAN+SOC single point with band energies, 2 runs (24 atoms, 24 k-points): 1.7 min (bands at 189 k-points) and 3.3 min (bands at 190 k-points) on 16 vCPUs (Intel Xeon).", "BoltzTraP2, band interpolation and Boltzmann transport, 3 runs (24 atoms, 27 bands): from 13 s (250 irreducible k-points) to 26 s (450 irreducible k-points) on 4 vCPUs (AMD EPYC), summing to 60 s.", "Together these used 1.8 vCPU-hours."]}}